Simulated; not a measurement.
{"title": "HF breaking the Si–Ge dimer bond of (*Ge)(*GeH)(*Si)SiF, with H₂O as the proton's relay, on Si₀.₅Ge₀.₅(100)-(2×1), with one H on each dimer atom, at site 2", "sort": "cleavage of a dimer bond", "process": "chemical etching, by neutral molecules or atoms in a vacuum, with no ions, light or solvent", "equation": "(*Ge)(*GeH)(*Si)SiF + HF(g) + H₂O(g) → (*Ge)(*Si)SiF₂ + *GeH₂ + H₂O(g)", "notation": "A star marks an atom that is bound to the rest of the solid, a dot a dangling bond, and (g) one molecule or atom in the gas.", "surface": "Si₀.₅Ge₀.₅(100)-(2×1), with one H on each dimer atom. On the reacting Si atom, F took the place of H.", "molecules": ["HF, hydrogen fluoride", "H₂O, water"], "series": [{"series": "A molecule breaks one of a surface atom's bonds (the etchant: HF; the surface: Si₀.₅Ge₀.₅(100)-(2×1), with one H on each dimer atom; the site: 2; the bond: to *GeH (a dimer bond); the atom's end groups: F; the atom's bonds to the solid: 3)", "what_changes": "the proton's relay", "here": "H₂O"}, {"series": "A molecule breaks one of a surface atom's bonds (the etchant: HF; the proton's relay: H₂O; the surface: Si₀.₅Ge₀.₅(100)-(2×1), with one H on each dimer atom; the site: 2; the atom's end groups: F; the atom's bonds to the solid: 3; the kind of bond: one to the solid)", "what_changes": "the bond", "here": "to *GeH (a dimer bond)"}, {"series": "A molecule breaks one of a surface atom's bonds (the etchant: HF; the proton's relay: H₂O; the atom's end groups: F; the atom's bonds to the solid: 3; the kind of bond: one to the solid)", "what_changes": "the surface and its site, and where an atom has unlike bonds the one that breaks", "here": "Si₀.₅Ge₀.₅(100)-(2×1), with one H on each dimer atom; site 2; (*Ge)(*GeH)(*Si)SiF; bond to *GeH (a dimer bond)"}, {"series": "A molecule breaks one of a surface atom's bonds (the etchant: HF; the proton's relay: H₂O; the surface: Si₀.₅Ge₀.₅(100)-(2×1), with one H on each dimer atom; the site: 2; the atom's end groups at first: F; the kind of bond: one to the solid; the earlier steps' gas: HF)", "what_changes": "the number of earlier steps on that atom, and where an atom has unlike bonds the one that breaks", "here": "0, (*Ge)(*GeH)(*Si)SiF, bond to *GeH (a dimer bond)"}], "method": {"slab": "The slab was cut from the bulk crystal, with 7 atomic layers and an H-capped back. The lowest 2 layers and their H are held. For this record DFT relaxed all but the 32 held atoms of the slab's 80 (Ge₂₈Si₂₈H₂₃F), in a periodic cell of 11.07 by 11.07 Å at 90° (1.22 nm²) that is 25 Å high.", "dft": "Plane-wave PAW DFT, with a cutoff of 570 eV (around which the plane waves fade out), a 2×2 mesh of k-points shifted from Γ by 0.5 and 0.5 of a step, Gaussian smearing of 0.01 eV and a dipole correction. Each gas is one molecule in a box, at the same cutoff. Structures were converged on r²SCAN+rVV10's own forces, to 0.03 eV/Å unless a doubt says otherwise, by our optimiser, in which a learned potential only chooses the next point. Each energy is then a single point with a search for lower electronic states, magnetic ones included. The values in HSE06-D3(BJ), rev-vdW-DF2, RPBE and ωB97M-V are such single points on r²SCAN+rVV10's structures, and not those methods' own minima or saddles. RPBE has no dispersion term, so can put a state that dispersion binds, as it does a large adsorbed molecule, far too high.", "search": "Paths were searched with the potential PET-MAD (PET-MAD-S 1.6, learned from r²SCAN without spin), with D3(BJ) added. From 1 choice of reacting atoms it relaxed 179 poses with the bonds half made, tried to climb from 27 of them to saddles, and drove the bonds from 16 other starts, and found 6 paths, repeats included. 4 of the lowest paths were then tried in DFT. The record gives one that runs downhill from the gas if there is one, and otherwise the lowest, preferring those without side reactions. Each saddle has a negative curvature in DFT, and was followed down on both sides. A lower path, or another reaction altogether, may exist. Any barrier between the gas and the path's start wasn't searched for in DFT. Beside those counts, a second search from 40 new starts, with another learned potential, offered DFT two further paths. The lowest product was also sought by a second search, from new starts.", "zero_point_terms": "They are harmonic, from the vibrations of 13 atoms at and around the reacting bonds, with all the others held.", "warnings": "The optimiser's points go through the program's interface for dynamics, which can warn of a trajectory's energy whenever the search jumps to an unrelated structure. A real change of electronic state at a given structure shows against its single point, and is then listed as a doubt."}, "known_errors": ["Where 17 saddles from the same search were set against experiments, mostly for small molecules on silicon and metals, r²SCAN+rVV10's energy from the gas was off by 0.38 eV on average (70% of their mean size), and too low in 16. Against seven measured activation energies of eliminations from silanes, halodisilanes and germanes in the gas, r²SCAN+rVV10 with zero-point terms was off by 0.18 eV on average (8%), and missed our mark on the changes between like reactions (0.28 eV off, or about 100% of their mean size). On those molecules ωB97M-V (7%) and CCSD(T) (5%) met our marks. The highest step of one atom's removal didn't predict the measured activation energies of eight whole etches of Si and SiO₂, and missed our mark. Three of those, all by halogens or their atoms, had a stage for which no path to a stable product was found, and the other five were off by 0.8 eV on average (about 80%).", "In a random 44 steps with a whole barrier, a harder search from another seed moved that by a mean 0.04 eV (3%), and lowered no highest saddle by over 0.05 eV, but in two it found only a barrier 0.3 or 0.5 eV (5 or 48%) higher. Of eight with a partial or stray path, it lowered one by 1.05 eV (75% of those barriers' mean). Of 11 with no barrier, it gave a saddle in one. ", "Energies are electronic ones, extrapolated to no smearing, with no zero-point, thermal or entropy terms and no spin–orbit coupling. They hold for this slab and coverage, and the slab's size wasn't varied for this case."], "doubts": ["The alloy is one random arrangement, with each layer half Ge and every dimer Si–Ge, whereas Ge gathers at a real face.", "Some of these results are doubtful; see the notes after them."], "reacting_bonds": {"mechanism_searched": "The reacting Si atom gains F, and the Ge atom from which it parts gains H. The proton goes by way of H₂O, which takes it and gives up one of its own.", "site_and_mechanism": "by a relay", "bonds_to_form": ["Si49–F81", "O83–H82", "Ge52–H84"], "bonds_to_break": ["F81–H82", "O83–H84", "Si49–Ge52"]}, "outcome": "One saddle was found on the path.", "values": [{"quantity": "barrier, for a later part of the step", "definition": "The energy of the saddle less that of the adsorbed complex. The path itself starts 0.69 eV above the latter, and no barrier between those two was calculated.", "eV": {"r²SCAN+rVV10": 0.83, "HSE06-D3(BJ)": 0.93, "rev-vdW-DF2": 0.83, "RPBE": 1.14, "ωB97M-V": 0.95}, "agreement": "The slab's 4 methods with dispersion span 0.12 eV, or 14% of r²SCAN+rVV10's value.", "zero_point_term_to_add_eV": {"r²SCAN+rVV10": -0.04}}, {"quantity": "saddle's energy from the gas, for a later part of the step", "definition": "The energy of the saddle less that of the reactants apart. It's negative where the saddle lies below the gas's level.", "eV": {"r²SCAN+rVV10": -0.07, "HSE06-D3(BJ)": 0.14, "rev-vdW-DF2": 0.03, "RPBE": 0.9, "ωB97M-V": 0.1}, "agreement": "The slab's 4 methods with dispersion disagree on the sign, and span 0.21 eV. RPBE, without dispersion, has the opposite sign to r²SCAN+rVV10.", "zero_point_term_to_add_eV": {"r²SCAN+rVV10": 0.13}}, {"quantity": "reverse barrier, for a part of the step", "definition": "The energy of the saddle less that of the path's end.", "eV": {"r²SCAN+rVV10": 1.68, "HSE06-D3(BJ)": 1.67, "rev-vdW-DF2": 1.56, "RPBE": 1.79, "ωB97M-V": 1.88}, "agreement": "The slab's 4 methods with dispersion span 0.32 eV, or 19% of r²SCAN+rVV10's value.", "zero_point_term_to_add_eV": {"r²SCAN+rVV10": 0.05}}, {"quantity": "adsorption energy", "definition": "The energy of the adsorbed complex less that of the reactants apart. It's negative where the gas binds, before it reacts. Only places near the reacting sites were searched.", "eV": {"r²SCAN+rVV10": -0.9, "HSE06-D3(BJ)": -0.79, "rev-vdW-DF2": -0.79, "RPBE": -0.25, "ωB97M-V": -0.85}, "agreement": "The slab's 4 methods with dispersion agree on the sign, and span 0.11 eV, or 12% of r²SCAN+rVV10's value. RPBE, without dispersion, has the same sign as r²SCAN+rVV10.", "zero_point_term_to_add_eV": {"r²SCAN+rVV10": 0.17}}, {"quantity": "reaction energy", "definition": "The energy of the products apart less that of the reactants apart. It's negative where the step releases energy. The surface after was relaxed from this path's end, and may not be in its lowest form.", "eV": {"r²SCAN+rVV10": -1.53, "HSE06-D3(BJ)": -1.34, "rev-vdW-DF2": -1.35, "RPBE": -0.93, "ωB97M-V": -1.57}, "agreement": "The slab's 4 methods with dispersion agree on the sign, and span 0.23 eV, or 15% of r²SCAN+rVV10's value. RPBE, without dispersion, has the same sign as r²SCAN+rVV10.", "zero_point_term_to_add_eV": {"r²SCAN+rVV10": 0.03}}, {"quantity": "reaction energy before anything leaves", "definition": "The energy of the path's end less that of the reactants apart.", "eV": {"r²SCAN+rVV10": -1.75, "HSE06-D3(BJ)": -1.53, "rev-vdW-DF2": -1.53, "RPBE": -0.89, "ωB97M-V": -1.78}, "agreement": "The slab's 4 methods with dispersion agree on the sign, and span 0.25 eV, or 14% of r²SCAN+rVV10's value. RPBE, without dispersion, has the same sign as r²SCAN+rVV10.", "zero_point_term_to_add_eV": {"r²SCAN+rVV10": 0.08}}, {"quantity": "desorption energy of what leaves", "definition": "The energy of the products apart less that of the path's end. It includes the surface's relaxation afterwards, and no barrier to it was searched for.", "eV": {"r²SCAN+rVV10": 0.22, "HSE06-D3(BJ)": 0.19, "rev-vdW-DF2": 0.18, "RPBE": -0.04, "ωB97M-V": 0.22}, "agreement": "The slab's 4 methods with dispersion agree on the sign, and span 0.04 eV, or 18% of r²SCAN+rVV10's value. RPBE, without dispersion, has the opposite sign to r²SCAN+rVV10.", "zero_point_term_to_add_eV": {"r²SCAN+rVV10": -0.06}}], "notes": ["A separate search over sites and conformers found no product of this equation alone that lies more than 0.05 eV below this path's.", "No rate is given, since the barrier or the vibrations that were calculated don't support one."], "states": {"about": "All of these are r²SCAN+rVV10's, unless a key names another method. An atom's number is its place in the cell, and a bonded neighbour is any atom within about 1.3 times the sum of the covalent radii, which at a saddle can be a mere contact. Energies count from the surface before the step, with any arriving gas far away. An imaginary wavenumber is from DFT's curvature along a direction that the optimiser's model gave, so its size is a lower limit. Stiff vibrations are the harmonic ones above 1300 cm⁻¹, of the atoms around the reacting bonds alone. Bader's charges are left out where their basins were doubtful, and on a slab with covalent bonds between like atoms, where their signs can mislead. Löwdin's are on another scale, and are too positive by the electrons that their orbitals miss, as their mean shows. A slab's gap and edges are those of the whole thin slab at its k-points, surface states and underside included, so they aren't the material's own. Those points omit Γ, so they can overstate even the slab's gap, and serve only to compare states. Where a molecule has no bound empty level, its LUMO is a state of its box. The dipole is the whole cell's, and is positive where its positive end is on top.", "in_order": [{"state": "the surface before the step", "is": "a minimum", "lengths_Å": {"Si49–Ge52": 2.45}, "stiff_vibrations_per_cm": [2058], "bonded_neighbours_Å": {"Si49": "F80 1.61, Si42 2.36, Ge41 2.39, Ge52 2.45", "Ge52": "H75 1.54, Ge44 2.44, Ge45 2.44, Si49 2.45"}, "loewdin_charges_e": {"Si49": 0.73, "Ge52": 0.04, "mean of all atoms": 0.03}, "gap_eV": {"r²SCAN+rVV10": 1.62, "HSE06-D3(BJ)": 2.02}, "band_edges_from_the_vacuum_eV": {"r²SCAN+rVV10": {"highest_filled": -5.23, "lowest_empty": -3.61}, "HSE06-D3(BJ)": {"highest_filled": -5.45, "lowest_empty": -3.43}}, "dipole_e_Å": -0.1}, {"state": "the first arriving gas", "is": "a molecule of HF", "lengths_Å": {"F81–H82": 0.92}, "stiff_vibrations_per_cm": [4095], "bonded_neighbours_Å": {"F81": "H82 0.92", "H82": "F81 0.92"}, "loewdin_charges_e": {"F81": -0.46, "H82": 0.53, "mean of all atoms": 0.04}, "homo_lumo_gap_eV": {"r²SCAN+rVV10": 9.73, "HSE06-D3(BJ)": 10.74}}, {"state": "the second arriving gas", "is": "a molecule of H₂O", "lengths_Å": {"O83–H84": 0.96}, "stiff_vibrations_per_cm": [1643, 3811, 3912], "bonded_neighbours_Å": {"O83": "H84 0.96, H85 0.96", "H84": "O83 0.96"}, "loewdin_charges_e": {"O83": -0.73, "H84": 0.43, "mean of all atoms": 0.04}, "homo_lumo_gap_eV": {"r²SCAN+rVV10": 7.22, "HSE06-D3(BJ)": 7.97}}, {"state": "the adsorbed complex", "is": "a minimum off the path, the lowest that was found with the gas whole, which may lie at another site", "energy_eV": -0.9, "lengths_Å": {"O83–H82": 1.54, "F81–H82": 0.97, "O83–H84": 0.97, "H84–F80": 1.88, "F81–Si43": 3.0}, "stiff_vibrations_per_cm": [1638, 2043, 3073, 3710, 3851], "bonded_neighbours_Å": {"Si43": "Si51 2.34, Si35 2.36, Si34 2.39, Ge54 2.39", "F80": "Si49 1.64", "F81": "H82 0.97", "H82": "F81 0.97", "O83": "H85 0.96, H84 0.97", "H84": "O83 0.97"}, "loewdin_charges_e": {"Si43": 0.08, "F80": -0.48, "F81": -0.5, "H82": 0.46, "O83": -0.66, "H84": 0.43, "mean of all atoms": 0.03}, "gap_eV": {"r²SCAN+rVV10": 1.6, "HSE06-D3(BJ)": 2.0}, "dipole_e_Å": 0.19}, {"state": "the path's start", "is": "a minimum", "energy_eV": -0.21, "lengths_Å": {"Si49–F81": 1.68, "O83–H82": 1.01, "Ge52–H84": 2.32, "F81–H82": 1.55, "O83–H84": 1.07, "Si49–Ge52": 2.88}}, {"state": "the saddle", "is": "a saddle", "energy_eV": -0.07, "lengths_Å": {"Si49–F81": 1.67, "O83–H82": 1.01, "Ge52–H84": 2.16, "F81–H82": 1.53, "O83–H84": 1.03, "Si49–Ge52": 3.37}, "angles_deg": {"H82–F81–Si49": 130, "Ge52–Si49–F81": 74, "F81–H82–O83": 162, "H84–O83–H82": 100, "O83–H84–Ge52": 145, "Si49–Ge52–H84": 82}, "imaginary_wavenumber_per_cm": 311, "stiff_vibrations_per_cm": [1597, 1630, 1783, 2555, 2962, 3340], "bonded_neighbours_Å": {"Si49": "F80 1.62, F81 1.67, Si42 2.34, Ge41 2.39", "Ge52": "H75 1.60, Ge44 2.42, Ge45 2.45", "F81": "Si49 1.67", "H82": "O83 1.01", "O83": "H85 0.99, H82 1.01, H84 1.03", "H84": "O83 1.03"}, "loewdin_charges_e": {"Si49": 1.11, "Ge52": -0.3, "F81": -0.47, "H82": 0.45, "O83": -0.47, "H84": 0.39, "mean of all atoms": 0.03}, "gap_eV": {"r²SCAN+rVV10": 1.65, "HSE06-D3(BJ)": 2.04}, "dipole_e_Å": 0.35}, {"state": "the path's end", "is": "a minimum", "energy_eV": -1.75, "lengths_Å": {"Si49–F81": 1.61, "O83–H82": 0.96, "Ge52–H84": 1.52, "F81–H82": 1.96, "O83–H84": 2.73, "Si49–Ge52": 4.28}, "stiff_vibrations_per_cm": [1637, 2071, 2161, 3776, 3884], "bonded_neighbours_Å": {"Si49": "F80 1.61, F81 1.61, Si42 2.35, Ge41 2.38", "Ge52": "H84 1.52, H75 1.54, Ge44 2.43, Ge45 2.44", "F81": "Si49 1.61", "H82": "O83 0.96", "O83": "H85 0.96, H82 0.96", "H84": "Ge52 1.52"}, "loewdin_charges_e": {"Si49": 1.22, "Ge52": 0.19, "F81": -0.47, "H82": 0.41, "O83": -0.73, "H84": -0.01, "mean of all atoms": 0.03}, "gap_eV": {"r²SCAN+rVV10": 1.7, "HSE06-D3(BJ)": 2.1}, "dipole_e_Å": 0.01}, {"state": "the surface after the step", "is": "a minimum", "lengths_Å": {"Si49–F81": 1.6, "Ge52–H84": 1.52, "Si49–Ge52": 4.26}, "stiff_vibrations_per_cm": [2069, 2143], "bonded_neighbours_Å": {"Si49": "F81 1.60, F80 1.60, Si42 2.35, Ge41 2.38", "Ge52": "H84 1.52, H75 1.54, Ge44 2.43, Ge45 2.44", "F81": "Si49 1.60", "H84": "Ge52 1.52"}, "loewdin_charges_e": {"Si49": 1.25, "Ge52": 0.18, "F81": -0.47, "H84": 0.0, "mean of all atoms": 0.03}, "gap_eV": {"r²SCAN+rVV10": 1.71, "HSE06-D3(BJ)": 2.11}, "band_edges_from_the_vacuum_eV": {"r²SCAN+rVV10": {"highest_filled": -5.23, "lowest_empty": -3.52}, "HSE06-D3(BJ)": {"highest_filled": -5.45, "lowest_empty": -3.34}}, "dipole_e_Å": -0.11}, {"state": "the leaving gas", "is": "a molecule of H₂O", "lengths_Å": {"O83–H82": 0.96}, "stiff_vibrations_per_cm": [1642, 3812, 3915], "bonded_neighbours_Å": {"H82": "O83 0.96", "O83": "H85 0.96, H82 0.96"}, "loewdin_charges_e": {"H82": 0.43, "O83": -0.73, "mean of all atoms": 0.04}, "homo_lumo_gap_eV": {"r²SCAN+rVV10": 7.22, "HSE06-D3(BJ)": 7.97}}]}, "structures": {"about": "Positions in Å of the reacting groups and the atoms that hold them, with the vacuum along +z. The minima and saddles are r²SCAN+rVV10's. The slab is periodic in its plane, so two bonded atoms may be printed a cell apart.", "the path's start": "Ge41 4.23 4.06 13.99; Si42 7.00 6.87 13.81; Ge44 6.86 1.40 13.95; Ge45 9.61 4.18 13.85; Si49 5.67 5.54 15.22; Ge52 7.62 3.42 15.07; H75 8.30 2.91 16.49; F80 4.50 6.63 15.60; F81 6.17 5.49 16.83; H82 7.60 5.31 17.39; O83 8.48 4.91 17.68; H84 8.45 3.97 17.17; H85 9.22 5.42 17.27", "the saddle": "Ge41 4.22 4.05 14.00; Si42 7.00 6.88 13.81; Ge44 6.88 1.40 13.96; Ge45 9.60 4.15 13.85; Si49 5.51 5.69 15.17; Ge52 7.81 3.23 15.24; H75 8.73 2.52 16.34; F80 4.36 6.78 15.51; F81 6.01 5.56 16.76; H82 7.42 5.43 17.33; O83 8.30 5.05 17.65; H84 8.30 4.16 17.12; H85 9.04 5.57 17.25", "the path's end": "Ge41 4.16 4.08 13.93; Si42 6.99 6.91 13.85; Ge44 6.86 1.39 13.94; Ge45 9.67 4.21 13.89; Si49 5.46 5.66 15.13; Ge52 8.47 2.61 15.28; H75 9.52 1.57 15.69; F80 4.46 6.72 15.80; F81 6.15 4.98 16.42; H82 7.66 5.37 17.59; O83 8.57 5.49 17.88; H84 7.89 3.20 16.56; H85 8.53 6.20 18.53"}, "notes_on_the_results": {"doubts": ["The path's start lies 0.69 eV above the adsorbed complex. No path up to it was converged, so a higher saddle may lie there.", "At the path's start F81–H82 parted already. No saddle was located for that, and one may lie higher.", "Another proposed path, which might be lower, came to nothing in DFT. It reacted in another way first."]}, "run_times": ["r²SCAN+rVV10 relaxation, with the learned potential PET-MAD choosing the steps, 10 runs (80 to 85 atoms): 43 to 200 s each on 16 vCPUs (AMD EPYC, Intel Xeon).", "r²SCAN+rVV10 single point, with a search for lower electronic states, 13 runs (80 to 85 atoms): 74 to 281 s each on 16 vCPUs (AMD EPYC, Intel Xeon).", "search for the step's paths with the learned potential PET-MAD and D3(BJ) (85 atoms): 2,656 s on 16 vCPUs (AMD EPYC).", "starts for a second search with the learned potential PET-MAD and D3(BJ) (85 atoms): 318 s on 8 vCPUs (AMD EPYC).", "searches for saddles and their ends with a learned potential, and not DFT (85 atoms): 142 s on one shared H100.", "single points on a second search's paths with the learned potential PET-MAD and D3(BJ) (85 atoms): 244 s on 4 vCPUs (AMD EPYC).", "r²SCAN+rVV10 relaxation of a molecule in the DFT code, with the learned potential PET-MAD choosing the steps, 3 runs (2 to 3 atoms): 11 to 27 s each on 8 vCPUs (AMD EPYC).", "r²SCAN+rVV10 single point of a molecule in the DFT code, with a search for lower electronic states, 3 runs (2 to 3 atoms): 12 to 17 s each on 8 vCPUs (AMD EPYC).", "r²SCAN+rVV10 search for saddles and their ends in the DFT code, with the learned potential PET-MAD choosing the steps (85 atoms): 4,513 s on 16 vCPUs (AMD EPYC).", "search for the lowest product with the learned potential PET-MAD and D3(BJ), 2 runs (82 to 85 atoms): 129 to 285 s each on 16 vCPUs (AMD EPYC).", "first guesses at the step's saddles with the learned potential PET-MAD and D3(BJ) (82 atoms): 257 s on 16 vCPUs (AMD EPYC).", "relaxations with a learned potential, and not DFT (82 atoms): 33 s on one shared H100.", "checks of the proposed structures with the learned potential PET-MAD and D3(BJ) (82 atoms): 16 s on 8 vCPUs (AMD EPYC).", "rev-vdW-DF2 single point of a molecule in the DFT code, with a search for lower electronic states, 3 runs (2 to 3 atoms): 9 to 14 s each on 8 vCPUs (AMD EPYC).", "RPBE single point of a molecule in the DFT code, with a search for lower electronic states, 3 runs (2 to 3 atoms): 6 to 9 s each on 8 vCPUs (AMD EPYC).", "HSE06-D3(BJ) single point of a molecule in the DFT code, with a search for lower electronic states, 3 runs (2 to 3 atoms): 12 to 13 s each on 8 vCPUs (AMD EPYC).", "ωB97M-V single point of a molecule in the DFT code, with a search for lower electronic states, 3 runs (2 to 3 atoms): 30 to 35 s each on 8 vCPUs (AMD EPYC).", "rev-vdW-DF2 single point, with a search for lower electronic states (80 atoms): 53 s on 16 vCPUs (AMD EPYC).", "RPBE single point, with a search for lower electronic states (80 atoms): 67 s on 16 vCPUs (Intel Xeon).", "HSE06-D3(BJ) single point, with a search for lower electronic states (80 atoms): 23 s on one H200.", "ωB97M-V single point, with a search for lower electronic states (80 atoms): 52 s on one H200.", "rev-vdW-DF2 single points on 4 structures in the DFT code, with a search for lower electronic states (85 atoms): 260 s on 16 vCPUs (AMD EPYC).", "RPBE single points on 4 structures in the DFT code, with a search for lower electronic states (85 atoms): 283 s on 16 vCPUs (AMD EPYC).", "HSE06-D3(BJ) single points on 4 structures in the DFT code, with a search for lower electronic states (85 atoms): 81 s on one H200.", "ωB97M-V single points on 4 structures in the DFT code, with a search for lower electronic states (85 atoms): 207 s on one H200.", "r²SCAN+rVV10 force constants by finite differences in the DFT code, 5 runs (80 to 85 atoms): 517 to 1,083 s each on 16 vCPUs (AMD EPYC).", "r²SCAN+rVV10 force constants by finite differences in the DFT code, 3 runs (2 to 3 atoms): 25 to 36 s each on 8 vCPUs (AMD EPYC)."]}